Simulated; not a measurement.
{"formula": "SrZr(AsO4)2", "space_group": "P-3m1", "property": "refractive index and optical absorption", "method": {"name": "r²SCAN by independent particles, moved to HSE06's gap, without excitons, local fields, phonons or spin–orbit coupling", "program": "dft", "known_error": "In our tests on 54 crystals with direct gaps over 1.2 eV, it missed the refractive index measured below the gap by 3% on average, while Abbe numbers were about a quarter too high, and absorption near the edge was often only half the measured."}, "notes": ["The remaining notes are on the crystal's structure and ground state.", "The gap in r²SCAN is typically 20 to 30% too narrow, by our tests."], "values": {"refractive_index_at_long_wavelengths": 1.74, "electronic_permittivity": 3.03, "refractive_index_at_589_nm": 1.77, "refractive_index_at_589_nm_by_polarisation": {"across c": 1.75, "along c": 1.8}, "birefringence_at_long_wavelengths": 0.048, "birefringence_at_589_nm": 0.049, "abbe_number": 45, "onset_of_direct_absorption_at_1_per_μm_eV": 6.17, "onset_above_band_gap_eV": 0.82, "onset_of_direct_absorption_at_10_per_μm_eV": 6.6, "direct_absorption_at_589_nm_per_μm": 0, "efficiency_of_an_ideal_solar_cell_0.5_μm_thick_by_direct_absorption_percent": 0.0}, "structure": {"cell": {"a": 5.471, "c": 7.047}, "sites": [["Sr", "1a", 0, 0, 0], ["Zr", "1b", 0, 0, 0.5], ["As", "2d", "1/3", "2/3", 0.225], ["O", "2d", "1/3", "2/3", 0.9912], ["O", "6i", 0.1668, 0.8332, 0.3112]], "relaxed_in": "r²SCAN", "starting_structure": "a calculated one from the Alexandria database"}, "ground_state": {"method": "r²SCAN", "program": "dft", "energy_above_hull_meV_per_atom": 46, "magnetic_order": "none"}, "notes_on_the_results": {"notes": ["Every transition is moved up by 1.15 eV, which makes the least direct gap 5.45 eV, as in HSE06. The band gap in HSE06 is 5.35 eV, and without phonons nothing is absorbed between the two.", "The transition across r²SCAN's least direct gap, at Γ, is weak: its Kane energy 2|p|²/m is 0.17 eV, as a mean over polarisations (0.26 across c and 0.00 along c). That is summed over the 2 transitions within about 0.03 eV of the lowest. The first transition at that point whose mean Kane energy is 1 eV or more lies 0.82 eV higher.", "Direct absorption that is under 1 per μm, but can still matter in a thick piece, begins at the least direct gap of 5.45 eV.", "Some polarisation reaches 1 per μm at 6.15 eV, and at 6.24 eV all of them do, a spread of 0.08 eV. By axis, it is first reached at 6.15 eV across c and 6.24 eV along c.", "Up to 12 eV, the mean ε₂, smoothed by 0.1 eV, has peaks of 3.9 at 7.1 eV, 4.6 at 8.5 eV and 3.3 at 11.0 eV.", "The onsets share the error of HSE06's gap. In our tests on crystals other than halides to which it gave 4 to 6 eV, HSE06 missed 14 measured band gaps by 0.4 eV on average, nearly always too narrow, and 28 edges of absorption by as much, either way.", "The remaining notes are on the crystal's structure and ground state.", "The crystal's relaxation began in space group P-3 with 12 atoms in the primitive cell, and ended within 0.03 Å of the higher symmetry of space group P-3m1."]}, "run_times": {"this_property": ["HSE06 single point with band energies (12 atoms, 36 k-points, bands at 2 k-points): 16 s on 16 vCPUs (AMD EPYC).", "r²SCAN single point with independent-particle optics (12 atoms, 100 k-points, 99 bands, k·p interpolation between the k-points): 38 s on 4 vCPUs (Intel Xeon).", "r²SCAN single point with independent-particle optics (12 atoms, 100 k-points, 1 k-point for the optics, 32 empty bands): 13 s on 4 vCPUs (Intel Xeon).", "Together these used 7.7 vCPU-minutes."]}}